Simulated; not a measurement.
{"formula": "Cr3Ir", "space_group": "Pm-3n", "property": "relaxed structure and ground state", "method": {"name": "BLYP", "program": "dft", "in_general": "The crystal is relaxed with density functional theory in a plane-wave PAW code, using BLYP, a GGA functional, with spin. DFT starts from a learned potential's guess (PET-MAD or PET-OMat) where that lies near the starting structure, and from the starting structure too where the guess goes far. A few collinear magnetic orders are tried wherever a moment survives, and the relaxation keeps the starting symmetry unless such an order lowers it. All this is at 0 K, for perfectly ordered crystals, without zero-point energy, spin–orbit coupling, a Hubbard U or long-range dispersion forces."}, "structure": {"cell": {"a": 4.741}, "sites": [["Cr", "6c", 0.25, 0, 0.5], ["Ir", "2a", 0, 0, 0]], "relaxed_in": "BLYP", "starting_structure": "a measured one from the Crystallography Open Database", "before_relaxation": {"space_group": "Pm-3n", "cell": {"a": 4.685}, "sites": [["Cr", "6c", 0.25, 0, 0.5], ["Ir", "2a", 0, 0, 0]]}}, "values": {"volume_Å3_per_atom": 13.32, "density_g_per_cm3": 10.85, "formation_energy_eV_per_atom": -0.099, "band_gap_eV": 0.0, "magnetic_order": "antiferromagnetic", "net_spin_moment_μB_per_formula_unit": 0.0, "largest_atomic_spin_moment_μB": 1.25}, "measured": ["Measured at an unlisted temperature: a = 4.685 Å (Flükiger et al., Journal of Physics and Chemistry of Solids 32, 459, 1971; COD 1524369). The relaxed volume is 3.6% larger."], "notes_on_the_results": {"notes": ["Relaxed Cr₃Ir: space group Pm-3n, 8 atoms in the primitive cell, 13.32 Å³ per atom, 10.85 g/cm³", "Neighbours: Cr has 10 Cr (2 at 2.37 and 8 at 2.90 Å) and 4 Ir at 2.65 Å. Ir has 12 Cr at 2.65 Å [icosahedron].", "Formation energy: −0.099 eV per atom, from antiferromagnetic bcc Cr (space group Im-3m) and fcc Ir (space group Fm-3m).", "Magnetism: antiferromagnetic, with no net moment. Spins are opposed in all of the Cr–Cr pairs at 2.37 Å and in half at 2.90 Å. The spins form alternating (111) layers, 1.4 Å apart. The moments within atomic spheres, whose radii are about 0.4 of each atom's shortest bond and so grow with it, are Cr ±1.25 μB.", "This is the lowest state found from 20 collinear starts. On the structure relaxed from parallel spins, rougher runs with fewer k-points give the states these energies in meV per Cr, by the share of Cr–Cr pairs that are opposed: this order (all at 2.35 Å and half at 2.88 Å), −29; 2/3 at 2.35 Å and 1/3 at 2.88 Å (0.5 to 1.4 μB on Cr), −12.8; 2/3 at 2.35 Å and 2/3 at 2.88 Å (0.2 to 1.4 μB on Cr), −9.2; all at 2.35 Å (1.0 μB on only 1/3 of the Cr), −5.0; no moments, 0. With each relaxed and with the full k-points, this state lies 37 meV per Cr below the state without moments. The list leaves out further states, from −16.6 up.", "This order strains the crystal by up to 0.8%, which is averaged out in the structure above.", "Band gap (BLYP): none, so it is a metal. The density of states at the Fermi level, averaged over about 0.1 eV, is 1.22 per eV per atom."]}, "run_times": {"this_calculation": ["BLYP single point, 25 runs: from 4 s (8 atoms, 5×5×5 k-mesh, spin-polarised) to 74 s (16 atoms, 250 k-points, spin-polarised, light settings) on 4 vCPUs, summing to 11 min.", "BLYP single point (16 atoms, 6×6×6 k-mesh, spin-polarised, light settings): 8 s on 16 vCPUs (AMD EPYC).", "BLYP relaxation, 5 runs (8 atoms, 500 k-points): from 11 s (5 steps) to 33 s (spin-polarised, 6 steps) on 4 vCPUs (AMD EPYC), summing to 1.7 min.", "BLYP relaxation, 2 runs (8 atoms, 500 k-points, spin-polarised, 6 steps): 9 to 13 s each on 16 vCPUs.", "BLYP single point with band energies (8 atoms, 864 k-points, bands at 213 k-points, spin-polarised): 12 s on 16 vCPUs (AMD EPYC).", "Together these used 64 vCPU-minutes."]}}